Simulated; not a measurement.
{"material": "amorphous Si₉₄B₆ oxide", "family": "silicate glasses and oxynitrides", "design": {"base": "Si", "second": "B", "second_percent": 6, "third": null, "third_percent": 0, "fourth": null, "fourth_percent": 0, "nitrogen": 0}, "nominal_atomic_percent": {"B": 2.02, "O": 66.33, "Si": 31.65}, "method": "One cell of this glass, which learned potentials quenched from the melt and DFT then relaxed. One cell's values scatter about the glass's. Springs kept the hot anions from pairing. So fast a quench leaves more disorder than a real glass has, and the composition may really crystallise or unmix. VASP then calculated the cells in r²SCAN+rVV10 at one k-point, without spin. A cell counts as relaxed if no force is over 0.15 eV/Å. A learned potential proposes how the ions follow a strain or a field, and directions in which it slides are pinned. That can leave one cell's modulus a fifth too high. The moduli are Voigt's averages, an upper bound. Neighbours are counted within 1.32 times the cation's usual distance to its three nearest anions, and their means are over the cations. The mean bond length averages each kind of bond's median. The formation energy is from the elements' crystals and molecules, whose runs had their own cutoff and k-meshes, with no correction. The electrons' responses are plain r²SCAN's. The spectrum is of independent electrons on a finer mesh, with the empty bands raised by HSE06's shift. Tauc's line is fitted where α is 30,000 to 200,000 per cm, and no gap is given where it ends well below the cells' lowest transitions. The index is at 633 nm, from ε∞ in a finite field, with that spectrum's dispersion.", "check_against_measurements": {"summary": "Against measurements on dense films and bulk glasses of oxides and oxynitrides, this method's mean error, and its root-mean-square error in a change, were: density 1% low and 5% (45 cases); Young's modulus 18% low and 21% (29 cases); index 1% high and 3% (34 cases); dielectric constant κ 3% low and 37% (76 cases); Tauc gap 13% low and 23% (31 cases, and 1 with no value). Over amorphous materials of all sorts, they were 1% high and 2% for 50 bond lengths, and 1% high and 13% for 53 coordination numbers. No formation energy or thermal conductivity was compared.", "properties": {"density": {"bar": "met", "least_change_taken_as_resolved": "12%"}, "Young's modulus": {"bar": "missed, with an error in a change of 21% (23% among films), against a bar of 11% and 64% for predicting no change", "least_change_taken_as_resolved": "26%"}, "refractive index": {"bar": "missed, with an error in a change of 4.1% among films, against a bar of 3.5% and 19% for predicting no change", "least_change_taken_as_resolved": "7%"}, "dielectric constant κ": {"bar": "missed, with an error in a change of 37% (45% among films), against a bar of 15% and 90% for predicting no change", "least_change_taken_as_resolved": "57%"}, "Tauc gap": {"bar": "missed, with an error in a change of 23%, against a bar of 9% and 39% for predicting no change", "least_change_taken_as_resolved": "26%"}, "mean bond length": {"bar": "missed, with an error in a change of 2.7% among films, against a bar of 2% and 22% for predicting no change", "least_change_taken_as_resolved": "4%"}, "mean coordination number": {"bar": "missed, with an error in a change of 13% (15% among films), against a bar of 10% and 69% for predicting no change", "least_change_taken_as_resolved": "17%"}}}, "atoms_in_the_cell": {"B": 2, "O": 67, "Si": 32}, "density_g_per_cm3": 2.325, "youngs_modulus_gpa": 73.581, "mean_coordination": 3.941, "mean_bond_length_angstrom": 1.61, "formation_energy_ev_per_atom": -2.978, "bulk_modulus_gpa": 46.598, "shear_modulus_gpa": 29.746, "failures": [], "structure_from_the_learned_potential": {"cubic_cell_side_angstrom": 11.257, "positions_angstrom": {"B": [[2.441, 9.892, 3.726], [11.081, 2.895, 4.916]], "O": [[2.918, 1.73, 3.309], [5.058, 3.122, 7.927], [2.667, 0.288, 1.015], [10.034, 2.659, 5.765], [2.155, 10.818, 7.673], [7.337, 5.837, 8.827], [5.017, 8.53, 4.277], [5.099, 7.394, 8.729], [3.163, 9.016, 0.227], [1.052, 2.325, 5.157], [7.443, 1.243, 3.585], [1.94, 4.074, 0.525], [11.196, 10.069, 8.619], [10.869, 3.707, 3.85], [10.07, 10.251, 6.308], [9.39, 1.353, 1.626], [0.588, 8.477, 11.187], [3.315, 6.543, 3.659], [8.187, 7.847, 2.011], [4.8, 9.213, 6.75], [2.98, 1.934, 8.986], [0.188, 4.92, 10.125], [2.543, 6.528, 10.875], [8.676, 3.567, 7.896], [1.257, 5.979, 7.997], [7.294, 6.8, 4.201], [2.995, 10.05, 4.969], [0.019, 3.604, 7.865], [7.259, 8.433, 9.614], [0.642, 1.602, 2.033], [6.273, 1.919, 5.869], [2.888, 8.94, 2.856], [0.796, 5.854, 2.95], [4.299, 5.146, 1.091], [1.328, 6.209, 5.409], [10.072, 1.199, 7.946], [1.14, 8.422, 6.835], [5.301, 1.899, 10.286], [9.908, 5.855, 8.279], [3.366, 6.98, 6.815], [3.611, 10.852, 9.785], [7.131, 11.059, 10.298], [1.51, 10.77, 3.28], [6.036, 6.526, 10.955], [2.539, 4.199, 4.119], [7.929, 10.465, 2.013], [5.366, 11.068, 4.702], [6.883, 1.471, 1.045], [2.113, 8.55, 9.144], [5.009, 7.515, 1.902], [10.351, 9.32, 1.855], [8.611, 10.327, 8.408], [8.108, 8.333, 6.228], [8.204, 5.657, 6.346], [4.514, 0.628, 7.397], [5.095, 10.907, 0.587], [9.095, 9.308, 4.065], [11.094, 2.438, 11.007], [11.138, 11.126, 0.153], [6.843, 5.581, 1.962], [9.301, 9.419, 10.764], [3.665, 2.48, 5.729], [3.838, 4.244, 9.98], [5.914, 6.837, 6.362], [10.662, 4.403, 1.304], [9.338, 5.699, 3.056], [7.714, 10.923, 5.677]], "Si": [[3.132, 5.031, 11.227], [0.045, 5.081, 8.542], [6.081, 0.724, 11.122], [4.784, 7.629, 7.171], [7.942, 6.444, 2.787], [6.472, 7.036, 9.514], [1.336, 9.47, 8.059], [8.481, 5.201, 7.868], [10.821, 1.289, 0.868], [10.702, 9.565, 0.3], [1.974, 0.785, 2.392], [7.928, 0.831, 2.091], [10.01, 10.843, 7.819], [5.552, 6.173, 1.174], [8.74, 9.682, 5.578], [3.595, 10.566, 0.118], [8.048, 9.811, 9.82], [2.097, 8.086, 10.697], [6.723, 0.677, 4.924], [2.547, 2.669, 4.586], [4.889, 2.065, 6.698], [0.368, 3.934, 0.111], [7.401, 6.935, 5.779], [4.575, 9.766, 5.237], [1.764, 6.918, 6.785], [9.995, 2.717, 7.386], [4.311, 2.832, 9.355], [10.723, 4.926, 2.816], [2.002, 5.704, 4.027], [4.072, 7.861, 3.153], [8.871, 9.232, 2.48], [3.283, 0.414, 8.446]]}}, "structure_relaxed_by_dft": {"cubic_cell_side_angstrom": 11.247, "positions_angstrom": {"B": [[2.444, 9.897, 3.733], [11.074, 2.89, 4.907]], "O": [[2.927, 1.731, 3.3], [5.055, 3.135, 7.925], [2.664, 0.286, 1.012], [10.028, 2.649, 5.76], [2.164, 10.806, 7.652], [7.326, 5.834, 8.816], [5.019, 8.529, 4.288], [5.075, 7.371, 8.732], [3.161, 9.003, 0.224], [1.06, 2.325, 5.146], [7.453, 1.235, 3.589], [1.933, 4.061, 0.536], [11.194, 10.062, 8.614], [10.857, 3.704, 3.843], [10.065, 10.241, 6.299], [9.385, 1.347, 1.615], [0.582, 8.458, 11.168], [3.309, 6.555, 3.651], [8.166, 7.836, 2.002], [4.807, 9.212, 6.763], [2.967, 1.939, 8.969], [0.197, 4.916, 10.115], [2.537, 6.518, 10.871], [8.67, 3.56, 7.896], [1.259, 5.979, 7.985], [7.284, 6.798, 4.198], [2.992, 10.042, 4.982], [0.023, 3.604, 7.851], [7.235, 8.428, 9.603], [0.645, 1.61, 2.025], [6.282, 1.929, 5.871], [2.91, 8.959, 2.851], [0.801, 5.845, 2.928], [4.289, 5.139, 1.105], [1.32, 6.199, 5.394], [10.069, 1.197, 7.943], [1.13, 8.416, 6.817], [5.284, 1.898, 10.28], [9.898, 5.849, 8.276], [3.358, 6.99, 6.787], [3.603, 10.846, 9.776], [7.123, 11.058, 10.285], [1.506, 10.773, 3.287], [6.035, 6.506, 10.953], [2.55, 4.201, 4.11], [7.917, 10.455, 1.998], [5.359, 11.07, 4.704], [6.871, 1.479, 1.05], [2.115, 8.54, 9.129], [5.022, 7.509, 1.905], [10.337, 9.302, 1.856], [8.606, 10.317, 8.398], [8.101, 8.321, 6.236], [8.201, 5.644, 6.336], [4.523, 0.636, 7.399], [5.094, 10.892, 0.59], [9.067, 9.296, 4.062], [11.086, 2.427, 10.982], [11.136, 11.105, 0.158], [6.836, 5.557, 1.974], [9.285, 9.411, 10.753], [3.669, 2.481, 5.725], [3.824, 4.243, 9.976], [5.908, 6.829, 6.365], [10.64, 4.389, 1.297], [9.338, 5.708, 3.056], [7.702, 10.911, 5.69]], "Si": [[3.123, 5.024, 11.228], [0.049, 5.08, 8.532], [6.073, 0.728, 11.115], [4.776, 7.622, 7.171], [7.934, 6.435, 2.787], [6.456, 7.026, 9.512], [1.34, 9.461, 8.042], [8.471, 5.194, 7.862], [10.816, 1.283, 0.861], [10.688, 9.546, 0.298], [1.974, 0.789, 2.388], [7.923, 0.832, 2.087], [10.006, 10.831, 7.813], [5.55, 6.157, 1.182], [8.729, 9.67, 5.58], [3.593, 10.554, 0.118], [8.032, 9.802, 9.807], [2.095, 8.075, 10.682], [6.724, 0.682, 4.929], [2.557, 2.67, 4.578], [4.894, 2.075, 6.695], [0.364, 3.923, 0.108], [7.394, 6.924, 5.777], [4.576, 9.766, 5.25], [1.757, 6.913, 6.767], [9.988, 2.712, 7.38], [4.3, 2.835, 9.348], [10.713, 4.919, 2.807], [2.002, 5.702, 4.012], [4.082, 7.866, 3.152], [8.853, 9.221, 2.476], [3.28, 0.418, 8.435]]}}, "run_times": ["melt and quench on the learned potential PET-MAD-S 1.6, 6 runs (101 atoms): 6,610 to 9,599 s each on 4 vCPUs (AMD EPYC).", "r²SCAN+rVV10 relaxation in VASP, 6 runs (101 atoms): 222 to 418 s each on 16 vCPUs (AMD EPYC, Intel Xeon).", "r²SCAN response to a field in VASP, 4 runs (101 atoms): 760 to 2,223 s each on 16 vCPUs (AMD EPYC, Intel Xeon).", "r²SCAN response to a field in VASP (again, by damped steps, as the Born charges had missed their sum rule), 2 runs (101 atoms): 896 to 1,574 s each on 16 vCPUs (AMD EPYC, Intel Xeon).", "r²SCAN+rVV10 force constants in VASP, 4 runs (101 atoms): 462 to 653 s each on 16 vCPUs (Intel Xeon).", "r²SCAN+rVV10 elastic constants in VASP, 5 runs (101 atoms): 602 to 903 s each on 16 vCPUs (AMD EPYC, Intel Xeon).", "HSE06 levels in VASP, 4 runs (101 atoms): 121 to 210 s each on 16 vCPUs (AMD EPYC, Intel Xeon).", "r²SCAN optical spectrum in VASP, 4 runs (101 atoms): 443 to 631 s each on 16 vCPUs (AMD EPYC, Intel Xeon).", "r²SCAN+rVV10 elastic constants in VASP, with no result: 966 s on 16 vCPUs (AMD EPYC)."]}